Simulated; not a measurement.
{"formula": "Na3PO3Se", "space_group": "R3c", "property": "refractive index and optical absorption", "method": {"name": "r²SCAN by independent particles, moved to HSE06's gap, without excitons, local fields, phonons or spin–orbit coupling", "program": "dft", "known_error": "In our tests on 54 crystals with direct gaps over 1.2 eV, it missed the refractive index measured below the gap by 3% on average, while Abbe numbers were about a quarter too high, and absorption near the edge was often only half the measured."}, "notes": ["Local fields, which are strong in a molecule or a molecular ion, would lower the index most along its bonds, and can halve the birefringence.", "The remaining notes are on the crystal's structure and ground state.", "The gap in r²SCAN is typically 20 to 30% too narrow, by our tests."], "caution": "Some of these results are doubtful; see the notes after them.", "values": {"refractive_index_at_long_wavelengths": 1.73, "electronic_permittivity": 3.0, "refractive_index_at_589_nm": 1.76, "refractive_index_at_589_nm_by_polarisation": {"across c": 1.71, "along c": 1.85}, "birefringence_at_long_wavelengths": 0.127, "birefringence_at_589_nm": 0.141, "abbe_number": 33, "onset_of_direct_absorption_at_1_per_μm_eV": 5.26, "onset_above_band_gap_eV": 0.33, "onset_of_direct_absorption_at_10_per_μm_eV": 6.07, "direct_absorption_at_589_nm_per_μm": 0, "efficiency_of_an_ideal_solar_cell_0.5_μm_thick_by_direct_absorption_percent": 0.0}, "structure": {"cell": {"a": 8.524, "c": 11.911}, "sites": [["Na", "18b", 0.0051, 0.3224, 0], ["P", "6a", 0, 0, 0.2903], ["O", "18b", 0.1597, 0.4954, 0.4938], ["Se", "6a", 0, 0, 0.101]], "relaxed_in": "r²SCAN", "starting_structure": "a calculated one, made by putting other elements into a structure from the Materials Project or the Crystallography Open Database and relaxing it with the learned potential PET-OMat"}, "ground_state": {"method": "r²SCAN", "program": "dft", "energy_above_hull_meV_per_atom": 0, "magnetic_order": "none"}, "notes_on_the_results": {"notes": ["Every transition is moved up by 0.65 eV, which makes the least direct gap 5.00 eV, as in HSE06. The band gap in HSE06 is 4.93 eV, and without phonons nothing is absorbed between the two.", "The transition across r²SCAN's least direct gap, at Γ, is weak: its Kane energy 2|p|²/m is 0.01 eV, as a mean over polarisations (0.02 across c and 0.00 along c). That is summed over the 2 transitions within about 0.03 eV of the lowest. The first transition at that point whose mean Kane energy is 1 eV or more lies 0.23 eV higher.", "Some polarisation reaches 1 per μm at 5.24 eV, and at 5.56 eV all of them do, a spread of 0.32 eV. By axis, it is first reached at 5.24 eV across c and 5.56 eV along c.", "Up to 12 eV, the mean ε₂, smoothed by 0.1 eV, has 6 peaks, of which the lowest in energy and the most prominent are 2.3 at 6.5 eV, 5.1 at 7.2 eV, 4.0 at 9.6 eV and 3.0 at 11.4 eV.", "Spin–orbit coupling, which is left out, narrows the band gap by 0.07 eV, and may move the onsets by as much.", "The onsets share the error of HSE06's gap. In our tests on crystals other than halides to which it gave 4 to 6 eV, HSE06 missed 14 measured band gaps by 0.4 eV on average, nearly always too narrow, and 28 edges of absorption by as much, either way."]}, "run_times": {"this_property": ["HSE06 single point with band energies (16 atoms, 3×3×3 k-mesh, bands at 4 k-points): 22 s on 16 vCPUs (AMD EPYC).", "r²SCAN single point with independent-particle optics (16 atoms, 80 k-points, 118 bands, k·p interpolation between the k-points): 80 s on 4 vCPUs (Intel Xeon).", "r²SCAN single point with independent-particle optics (16 atoms, 80 k-points, 1 k-point for the optics, 30 empty bands): 30 s on 4 vCPUs (Intel Xeon).", "Together these used 13 vCPU-minutes."]}}